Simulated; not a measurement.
{"formula": "C2H18MnN2O12S2", "space_group": "P-1", "property": "magnetic ordering temperature, exchange couplings and magnons", "method": {"name": "r²SCAN+U+rVV10 (U = 1.7 eV on Mn) fit to collinear orders' energies, with a classical Monte Carlo", "program": "The DFT code and UppASD 6.0.2", "known_error": "On oxides and fluorides with a U it was mostly too low, and came within a quarter of the measured ordering temperature for 7 of 9 in our first test but only 1 of 11 in a second, where it gave 0.1 to 2 times the measured one, and it was far too high for a ferromagnetic iodide."}, "notes": ["These values belong to the calculated collinear order, which may well not be the real one, and another order would have others.", "The couplings are from the energies of collinear orders, with the relaxed crystal held. 14 runs were made, in cells of up to 74 atoms. The k-meshes have 18 points.", "The model leaves out anisotropy, which can hold a collinear order against a small gain.", "The Curie–Weiss temperature is much rougher than an ordering temperature, and can have the wrong sign where couplings compete.", "A coupling's neighbours are the number of such pairs that an atom of its first site has, on average.", "With the same couplings, quantum spins S would have mean-field and Curie–Weiss temperatures (S + 1)/S times as large as these classical ones.", "With a U the couplings and magnons may still be too strong. Classical spins order too low, which can hide that in the temperature.", "The remaining notes are on the crystal's structure and ground state.", "In our tests on oxides of divalent Mn or Ni, the gap in r²SCAN with a U was mostly too narrow, by up to 1.8 eV.", "r²SCAN+U+rVV10 can choose the wrong magnetic order, or give one to a crystal that really has none."], "caution": "Some of these results are doubtful; see the notes after them.", "values": {"curie_temperature_K": null, "mean_field_temperature_K": null, "curie_weiss_temperature_K": -0.27, "model_keeps_the_order": false, "magnon_bandwidth_meV": null, "mean_spins_with_what_they_induce_μB": {"Mn": 5.0}, "chief_couplings": [{"pair": "Mn–Mn", "distance_Å": 6.81, "neighbours": 2, "J_meV": 0.0}, {"pair": "Mn–Mn", "distance_Å": 7.03, "neighbours": 2, "J_meV": -0.02}, {"pair": "Mn–Mn", "distance_Å": 7.26, "neighbours": 2, "J_meV": -0.02}, {"pair": "Mn–Mn", "distance_Å": 8.15, "neighbours": 2, "J_meV": 0.0}, {"pair": "Mn–Mn", "distance_Å": 8.7, "neighbours": 2, "J_meV": 0.0}, {"pair": "Mn–Mn", "distance_Å": 8.79, "neighbours": 2, "J_meV": 0.0}]}, "structure": {"cell": {"a": 6.812, "b": 7.032, "c": 7.256, "alpha": 75.01, "beta": 70.68, "gamma": 78.77}, "sites": [["N", "2i", 0.3185, 0.4953, 0.7588], ["H", "2i", 0.0421, 0.7441, 0.3564], ["H", "2i", 0.1667, 0.6167, 0.1968], ["H", "2i", 0.1969, 0.594, 0.7205], ["H", "2i", 0.254, 0.9602, 0.616], ["H", "2i", 0.257, 0.38, 0.8739], ["H", "2i", 0.3642, 0.3352, 0.5391], ["H", "2i", 0.4111, 0.9452, 0.734], ["H", "2i", 0.4037, 0.5663, 0.8083], ["H", "2i", 0.4185, 0.6894, 0.3705], ["Mn", "1a", 0, 0, 0], ["C", "2i", 0.4568, 0.4153, 0.5839], ["S", "2i", 0.2075, 0.2195, 0.2513], ["O", "2i", 0.0006, 0.7376, 0.607], ["O", "2i", 0.0687, 0.7373, 0.2166], ["O", "2i", 0.1779, 0.1823, 0.0689], ["O", "2i", 0.2659, 0.9261, 0.7519], ["O", "2i", 0.3261, 0.3931, 0.1866], ["O", "2i", 0.3258, 0.0439, 0.3449]], "relaxed_in": "r²SCAN+U+rVV10 (U = 1.7 eV on Mn)", "starting_structure": "a measured one from the Crystallography Open Database"}, "ground_state": {"method": "r²SCAN+U+rVV10", "program": "dft", "energy_above_hull_meV_per_atom": 47, "magnetic_order": "ferromagnetic", "kind_of_order_is_decided_in_this_method": false}, "notes_on_the_results": {"notes": ["They are fitted to E = −Σ J e·e over pairs of unit vectors, so a positive J favours parallel spins. There are 6 couplings, out to 8.8 Å, which take in those of longer bonds. The fit misses the energies by 0.00 meV per spin, where those energies span 0.07 meV per spin. One of the orders lies 0.07 meV per spin below the calculated order.", "All of one atom's couplings add up to: Mn −0.07 meV.", "Cooled in UppASD, the model ends in another collinear order, 0.07 meV per spin below this order. In that state the Mn–Mn pairs at 7.03 Å that are parallel in this order have a mean cosine of −1.00, and the Mn–Mn pairs at 7.26 Å that are parallel in this order have a mean cosine of −1.00.", "In a classical Monte Carlo (UppASD) the cooled state orders at 0.15 K, against 0.28 K in mean field. Since that state isn't the collinear order that was calculated, neither of its temperatures is given as a value. In one direction the order has next to no stiffness, so the Monte Carlo's figure depends much on the shape of the sample that was simulated, and isn't given as a value.", "The remaining notes are on the crystal's structure and ground state.", "The magnetic order is undecided, since the lowest states are too close to rank with confidence.", "The gap depends on the order: in r²SCAN+U+rVV10 and on the same k-points, another state, with opposed spins and no net moment, has a gap that is 0.09 eV wider."]}, "run_times": {"this_property": ["r²SCAN+U+rVV10 single point, 14 runs (74 atoms, 18 k-points, spin-polarised): 14 to 20 s each on 16 vCPUs (AMD EPYC), summing to 3.9 min.", "UppASD, classical Heisenberg Monte Carlo temperature scan with the model's ground state (1 spin and 6 couplings per cell, supercells of some thousands of spins): 41 s on 16 vCPUs (AMD EPYC).", "Together these used 73 vCPU-minutes."]}}